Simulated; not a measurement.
{"formula": "Mg3MoN4", "space_group": "C2/m", "property": "Seebeck coefficient against doping and temperature", "of": {"carriers": "holes"}, "method": {"name": "Boltzmann equation at a constant relaxation time, on HSE06's bands with spin–orbit coupling, as our own script fitted them to its levels and r²SCAN's", "program": "The DFT code and BoltzTraP2 26.3.1", "known_error": "In our only tests with gaps over 1 eV in r²SCAN, on three oxides and TiCoSb, whose gaps reach 2.2 eV, it fell short of all 14 measured coefficients, typically by a third."}, "notes": ["BoltzTraP2 interpolated the bands from 231 k-points that symmetry leaves distinct, and misses further points near the edges by about 1 meV.", "Each mass is that of one parabolic band with as many holes and the same conductivity or Seebeck coefficient.", "The values without an axis are for grains of all orientations side by side. In so low a symmetry the axes are the conductivity's principal ones, which are found anew at each doping and temperature.", "While one sign of carrier conducts, the coefficient depends on how the relaxation time changes with energy, and not on its length. The second set of values has scattering in proportion to the density of states, which in doped crystals missed measurements by more, nearly always falling short, and sometimes had the wrong sign.", "The highest power factor is sought among the dopings of 10¹⁷ to 10²¹ per cm³ that give the coefficient the carriers' own sign, and leave the Fermi level within 0.5 eV of the gap.", "Doping only moves the Fermi level in the static crystal's bands, which is crude at 10²¹ per cm³. Phonon drag and polarons are left out, and whether the crystal can be so doped or so heated isn't calculated.", "The remaining notes are on the crystal's structure and ground state.", "The gap in r²SCAN is typically 20 to 30% too narrow, by our tests."], "caution": "The crystal's structure or ground state is in some doubt; see the notes after the results.", "structure": {"cell": {"a": 9.08, "b": 7.12, "c": 6.028, "beta": 90.48}, "sites": [["Mg", "4i", 0.1138, 0, 0.3238], ["Mg", "8j", 0.1175, 0.2678, 0.8317], ["Mo", "4i", 0.3316, 0, 0.6696], ["N", "4i", 0.1247, 0, 0.682], ["N", "4i", 0.3568, 0, 0.3663], ["N", "8j", 0.1234, 0.2755, 0.18]], "relaxed_in": "r²SCAN", "starting_structure": "a calculated one from the Materials Project"}, "values": {"net_doping_per_cm3": [1e+18, 1e+19, 1e+20, 1e+21], "seebeck_coefficient_microvolt_per_K": {"300 K": [493, 298, 124, 34], "600 K": [587, 390, 202, 69], "900 K": [647, 450, 257, 106]}, "seebeck_coefficient_with_scattering_by_density_of_states_microvolt_per_K": {"300 K": [440, 247, 84, 0], "600 K": [529, 332, 146, 8], "900 K": [580, 383, 190, 27]}, "seebeck_coefficient_by_axis_microvolt_per_K": {"best conducting": {"300 K": [492, 297, 124, 36], "600 K": [586, 389, 202, 73], "900 K": [648, 451, 259, 109]}, "second": {"300 K": [492, 296, 122, 25], "600 K": [582, 385, 195, 51], "900 K": [635, 437, 244, 82]}, "third": {"300 K": [499, 304, 131, 42], "600 K": [598, 401, 213, 88], "900 K": [666, 468, 277, 130]}}, "conductivity_over_relaxation_time_1e18_per_ohm_m_s": {"300 K": [0.031, 0.3, 2.9, 21], "600 K": [0.028, 0.28, 2.7, 20], "900 K": [0.024, 0.24, 2.4, 18]}, "conductivity_over_relaxation_time_by_axis_1e18_per_ohm_m_s": {"best conducting": {"300 K": [0.048, 0.48, 4.6, 35], "600 K": [0.044, 0.44, 4.2, 32], "900 K": [0.038, 0.38, 3.7, 28]}, "second": {"300 K": [0.03, 0.3, 2.9, 18], "600 K": [0.027, 0.27, 2.6, 17], "900 K": [0.023, 0.23, 2.2, 14]}, "third": {"300 K": [0.013, 0.13, 1.3, 12], "600 K": [0.013, 0.13, 1.3, 11], "900 K": [0.012, 0.12, 1.2, 10]}}, "fermi_level_below_the_valence_band_top_eV": {"300 K": [-0.08, -0.02, 0.07, 0.3], "600 K": [-0.23, -0.1, 0.03, 0.28], "900 K": [-0.39, -0.21, -0.02, 0.24]}, "conductivity_mass_in_electron_masses": {"300 K": [0.92, 0.93, 0.97, 1.3], "600 K": [1.0, 1.0, 1.1, 1.4], "900 K": [1.2, 1.2, 1.2, 1.6]}, "seebeck_mass_in_electron_masses": {"300 K": [1.0, 1.0, 1.0, 1.1], "600 K": [1.0, 1.0, 1.0, 1.2], "900 K": [1.1, 1.1, 1.1, 1.3]}, "highest_power_factor_over_relaxation_time_1e10_W_per_m_K2_s": {"300 K": 4.5, "600 K": 12, "900 K": 21}, "doping_at_that_power_factor_per_cm3": {"300 K": 8e+19, "600 K": 2e+20, "900 K": 5e+20}, "seebeck_coefficient_at_that_power_factor_microvolt_per_K": {"300 K": 136, "600 K": 140, "900 K": 142}, "gap_of_these_bands_eV": 2.71}, "ground_state": {"method": "r²SCAN", "program": "dft", "energy_above_hull_meV_per_atom": 30, "magnetic_order": "none"}, "notes_on_the_results": {"notes": ["The bands are r²SCAN's, corrected by a fit to HSE06's own levels at 40 k-points. Near the edges the fit misses a point that is left out of it by about 2 meV, on average.", "The bands have a gap of 2.71 eV, against a gap of 2.04 eV in r²SCAN with spin–orbit coupling.", "Within 0.3 eV of their top, the valence bands have maxima at Γ (one valley).", "The remaining notes are on the crystal's structure and ground state.", "The crystal lies 30 meV per atom above another structure of this formula, one from the Materials Project in space group Pmn2_1."]}, "run_times": {"this_property": ["r²SCAN+SOC single point with band energies, 7 runs (16 atoms, 48 k-points): from 10 s (bands at 10 k-points) to 25 s (bands at 76 k-points) on 16 vCPUs (AMD EPYC), summing to 1.9 min.", "Gaussian-process model of a hybrid's correction to the bands, 3 runs: 1 to 2 s each on 4 vCPUs (Intel Xeon), summing to 4 s.", "HSE06+SOC single point with band energies, 2 runs (16 atoms, 3×3×3 k-mesh, light settings): 49 s (bands at 12 k-points) and 73 s (bands at 18 k-points) on 16 vCPUs (AMD EPYC).", "BoltzTraP2, band interpolation and Boltzmann transport (16 atoms, 9 bands, 231 irreducible k-points): 6 s on 4 vCPUs (Intel Xeon).", "BoltzTraP2, band interpolation and search for valleys (16 atoms, 9 bands, 231 irreducible k-points): 2 s on 4 vCPUs (Intel Xeon).", "Together these used 63 vCPU-minutes."]}}